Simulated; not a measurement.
{"formula": "Ag2Pb3Br8", "space_group": "C2/m", "property": "spin–orbit splittings at the band edges", "method": {"name": "r²SCAN with spin–orbit coupling", "program": "dft", "known_error": "In our tests on 11 semiconductors with no atom heavier than tellurium, r²SCAN's split-off energies were typically 5% under the measured ones (in Carrier and Wei, arXiv:cond-mat/0403409), while its gaps are usually too narrow, and its spin splittings have had only one test against measurement (Sakano et al., arXiv:1205.3005)."}, "notes": ["The bands, and so the gap, were made self-consistent with spin–orbit coupling, with no atom moved.", "The crystal has an inversion, which with time reversal keeps every level twofold, so no band's spins are split.", "Coordinates of k are in the reciprocal axes of the conventional cell.", "The remaining notes are on the crystal's structure and ground state.", "r²SCAN+rVV10 puts Cu's and Ag's filled d levels too high, so such a compound's gap is typically 1 to 2 eV too narrow, and can close.", "With spin–orbit coupling a gap in r²SCAN+rVV10 is usually too narrow, so it needn't be nearer the real one than the gap without."], "values": {"r²SCAN_gap_without_the_coupling_eV": 2.9, "r²SCAN_gap_with_the_coupling_eV": 2.43, "valence_top_at": "near k = (0, 0.75, 0)", "conduction_bottom_at": "zone-boundary point k = (1, 0, 0)", "valence_spin_splitting_meV": 0, "valence_spin_splitting_coefficient_α_eV_Å": 0, "conduction_spin_splitting_meV": 0, "conduction_spin_splitting_coefficient_α_eV_Å": 0}, "structure": {"cell": {"a": 13.421, "b": 8.927, "c": 7.704, "beta": 112.59}, "sites": [["Ag", "4i", 0.3813, 0, 0.9217], ["Pb", "2a", 0, 0, 0], ["Pb", "4h", 0, 0.2542, 0.5], ["Br", "4i", 0.1352, 0, 0.7582], ["Br", "4i", 0.3674, 0, 0.2558], ["Br", "8j", 0.131, 0.2446, 0.2578]], "relaxed_in": "r²SCAN+rVV10", "starting_structure": "a calculated one from the Alexandria database"}, "ground_state": {"method": "r²SCAN+rVV10", "program": "dft", "energy_above_hull_meV_per_atom": 44, "magnetic_order": "none"}, "notes_on_the_results": {"notes": ["Without the coupling, neither edge is a threefold level that lies clear of the other bands, so no split-off energy is given."]}, "run_times": {"this_property": ["r²SCAN single point (13 atoms, 24 k-points): 10 s on 4 vCPUs (Intel Xeon).", "r²SCAN single point (13 atoms, 105 k-points): 5 s on 16 vCPUs (AMD EPYC).", "r²SCAN single point with band energies (13 atoms, 24 k-points, bands at 67 k-points): 7 s on 16 vCPUs (AMD EPYC).", "r²SCAN single point with band energies, 2 runs (13 atoms, 24 k-points): 9 s (bands at 8 k-points) and 20 s (bands at 25 k-points) on 4 vCPUs (Intel Xeon).", "r²SCAN+SOC single point with band energies (13 atoms, 24 k-points, with a search for the band edges over many further k-points): 11 s on 16 vCPUs (AMD EPYC).", "Together these used 8.7 vCPU-minutes."]}}